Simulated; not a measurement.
{"material": "amorphous Sb₁₀Se₆₉Te₂₁", "nominal_atomic_percent": {"Sb": 10.0, "Se": 69.0, "Te": 21.0}, "how_its_cells_were_made": "A learned potential (a NEP) cooled 6 melts of about 100 atoms (starting temperature 1200 K) at 0.7 K/ps, under 0.3 GPa, and another, PET-MAD, annealed them. VASP, in r²SCAN+rVV10 without spin, then relaxed each glass's atoms and volume at 0 K. The melts were cooled under a load, which was chosen to bring six trial glasses near their measured densities. So fast a quench leaves more disorder than a real glass has, and the composition may really crystallise or unmix.", "cells": 6, "density": {"method": "The volume that VASP's r²SCAN+rVV10 gave after the learned potential's quench.", "known_error": "It was about 4% under the measured density in 32 chalcogenide glasses and films.", "g_per_cm3": 4.89}, "thermal_conductivity": {"method": "Calculated by the harmonic theory of Allen and Feldman, in r²SCAN+rVV10 without spin, by our plane-wave PAW DFT code. That relaxed each cell's atoms again at its volume, to 0.003 eV/Å, and found its force constants by perturbation theory, at 300 eV and Γ. They were interpolated to 4×4×4 wavevectors, with the long-ranged forces of the Born charges. Those forces are left out in cells 2, 3, 4, 5 and 6, where the filled and empty levels at that k-point, which may be a defect's, lie within 0.5 eV, and the levels there are smeared by 0.05 eV. A mode's diffusivity sums its couplings to the others by the heat flux, and we gave that sum's delta function a Gaussian's standard deviation of 0.3 to 0.31 meV, which is four spacings of the lower half of the modes. The modes have Bose–Einstein statistics, and the structure is frozen at every temperature. Anharmonicity, the long free paths of sound waves, any electrons' heat and a film's interfaces are left out.", "known_error": "It usually reads low, and it failed its check on changes. For about 35 chalcogenide glasses and films at room temperature, it gave a median of about 0.75 of the measured value, and 0.6 to 1.15 for eight in ten. Most bulk selenides read about 0.7, as did Ge₂Sb₂Te₅, the best-measured film, while one laboratory's films and two Te-rich glasses mostly read high. It followed the changes among bulk Ge–Ga–Se glasses, but among like tellurides it did worse than assuming none. Other temperatures are unchecked, and many such glasses soften or crystallise below 600 K.", "numerical_tests": "In tests on about ten chalcogenide cells, another k-point moved the value at 300 K by up to 4%, and the recommended 500 eV by about 1% at most. Leaving out the Born charges' forces lowered it by 2 to 6%. VASP's force constants, with our own sum, gave 7% more in one cell. Twice the atoms moved GeSe₂'s by −1 ± 3%.", "cautions": ["Some of these results are doubtful; see the notes after them."], "at_300_k_w_per_m_k": 0.141, "its_standard_error_over_the_cells": 0.002, "by_cell_at_300_k_w_per_m_k": {"1": 0.14, "2": 0.136, "3": 0.131, "4": 0.145, "5": 0.147, "6": 0.144}, "thermal_diffusivity_at_300_k_mm2_per_s": 0.112, "by_temperature_w_per_m_k": {"100 K": 0.131, "150 K": 0.137, "200 K": 0.139, "250 K": 0.14, "300 K": 0.141, "400 K": 0.141, "500 K": 0.141, "600 K": 0.142}, "notes_on_the_results": {"cautions": ["In cells 1, 4 and 6, some interpolated modes away from Γ are imaginary, and are left out."]}}, "minimum_thermal_conductivity": {"method": "Cahill and Pohl's formula, for comparison, with the speeds of sound from Voigt's averages of VASP's r²SCAN+rVV10 elastic constants. For those a learned potential proposed how the ions follow a strain.", "known_error": "It reads high. For about 35 chalcogenides, the value at 300 K was a median 1.3 times the measured one, and 1.1 to 2.1 for eight in ten. Such cells' Young's moduli average about 14% under the measured ones, so the speeds are probably a little low.", "longitudinal_and_transverse_speeds_km_per_s": [2.1, 1.12], "at_300_k_w_per_m_k": 0.24, "at_high_temperature_w_per_m_k": 0.24}, "thermodynamics": {"method": "Our harmonic sums over the same r²SCAN+rVV10 modes of our DFT code, at constant volume.", "known_error": "They weren't checked against measurements. They leave out anharmonicity, expansion, the glass transition and the configurational entropy.", "heat_capacity_j_per_g_k": {"100 K": 0.206, "150 K": 0.235, "200 K": 0.247, "250 K": 0.254, "300 K": 0.258, "400 K": 0.262, "500 K": 0.263, "600 K": 0.264}, "vibrational_entropy_at_300_k_j_per_k_and_mole_of_atoms": 46.6, "zero_point_energy_mev_per_atom": 21.4}, "vibrations": {"method": "Our sums over the same harmonic r²SCAN+rVV10 modes and Allen–Feldman diffusivities of our DFT code, with the cells pooled. A participation ratio is 1 where all atoms share a mode's energy equally.", "known_error": "They weren't checked against measurements. In four cells of various glasses, VASP's wavenumbers agreed within about 5 cm⁻¹ (root mean square). So small a cell describes the lowest band poorly, and overstates a localised mode's participation ratio.", "columns": ["per cent of the modes", "their mean diffusivity in mm²/s", "per cent of the conductivity at 300 K", "their mean participation ratio at Γ", "per cent of the infrared intensity at Γ, by the Born charges of cell 1"], "by_wavenumber_per_cm": {"0 to 20": [4.1, 0.394, 15.1, 0.4, 0.5], "20 to 40": [11.7, 0.25, 27.1, 0.49, 1.8], "40 to 60": [13.5, 0.177, 22.0, 0.48, 4.9], "60 to 80": [12.5, 0.132, 15.2, 0.45, 6.9], "80 to 100": [11.5, 0.092, 9.6, 0.38, 8.5], "100 to 120": [8.9, 0.059, 4.8, 0.28, 9.3], "120 to 140": [4.0, 0.029, 1.1, 0.12, 13.0], "140 to 160": [3.1, 0.03, 0.8, 0.08, 18.3], "160 to 180": [4.7, 0.024, 1.0, 0.1, 9.9], "180 to 200": [6.5, 0.024, 1.4, 0.12, 12.8], "200 to 220": [7.6, 0.02, 1.3, 0.12, 7.1], "220 to 240": [5.1, 0.011, 0.5, 0.08, 3.8], "240 to 260": [3.7, 0.003, 0.1, 0.04, 1.4], "260 to 280": [2.6, 0.002, 0.0, 0.03, 1.4], "280 to 300": [0.4, 0.0, 0.0, 0.02, 0.3]}}, "run_times": ["r²SCAN+rVV10 relaxation, perturbation theory with a field and Allen–Feldman sums in our DFT code (100 atoms): 3,106 s on 16 vCPUs (AMD EPYC).", "r²SCAN+rVV10 relaxation, perturbation theory and Allen–Feldman sums in our DFT code, 5 runs (100 atoms): 1,088 to 1,317 s each on 16 vCPUs (AMD EPYC)."]}